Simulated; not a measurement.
{"formula": "HfTa2C2", "space_group": "Immm", "property": "relaxed structure and formation energy", "method": {"name": "r²SCAN", "program": "dft", "known_error": "On alloys and other crystals with few anions or none in our tests, it missed measured formation enthalpies by 0.05 eV per atom and volumes by 1.5% on average. Its competing phases and elements may have used one too. Put on one zero, their energies agreed within 0.13 meV per atom in nine of ten, but about one magnetic run in fifty ended in another state."}, "notes": ["A learned potential took the relaxation's first steps, and DFT finished it. No distortion of lower symmetry was looked for, except any that an order of spins or orbitals brings, so the crystal may be unstable against one.", "The values with spin–orbit coupling rest on a further run, with no atom moved. All the others leave it out.", "The hull is built from a list of measured and predicted phases of these elements, in the same method. Most of those were relaxed by a learned potential and then loosely by DFT, which in a few left the potential's cell as it was.", "In our tests the cohesive energies of 22 transition metals missed by 0.4 eV per atom on average, and a compound carries its elements' errors in proportion.", "The states at the Fermi level are averaged over about 0.1 eV.", "The formation energy is relative to hcp Hf, bcc Ta and graphite.", "Our list of phases has no other structure of this formula, so none was compared."], "structure": {"cell": {"a": 3.212, "b": 4.337, "c": 9.825}, "sites": [["Hf", "2a", 0, 0, 0], ["Ta", "4i", 0, 0, 0.3166], ["C", "4j", 0.5, 0, 0.167]], "relaxed_in": "r²SCAN", "before_relaxation": {"source": "a calculated one from the Alexandria database", "space_group": "Immm", "cell": {"a": 3.221, "b": 4.36, "c": 9.858}, "sites": [["Hf", "2a", 0, 0, 0], ["Ta", "4i", 0, 0, 0.3168], ["C", "4j", 0.5, 0, 0.1668]]}}, "values": {"formation_energy_eV_per_atom": -0.767, "energy_above_hull_meV_per_atom": 86, "cohesive_energy_eV_per_atom": 8.27, "band_gap_eV": 0.0, "states_at_fermi_level_per_eV_per_atom": 0.28, "unenhanced_sommerfeld_coefficient_mJ_per_K2_per_mol_of_atoms": 0.67, "density_g_per_cm3": 13.7, "volume_Å3_per_atom": 13.68, "magnetic_order": "none", "formation_energy_with_spin_orbit_eV_per_atom": -0.772, "band_gap_with_spin_orbit_eV": 0.0, "states_at_fermi_level_with_spin_orbit_per_eV_per_atom": 0.28, "dimensions_of_bonding": 3, "is_polar": false, "nearest_neighbours_Å": {"Ta–C": 2.17, "Hf–C": 2.3}, "neighbours": {"Hf": "4 C at 2.30 Å, 10 Ta (2 at 3.11 and 8 at 3.24 Å) and 2 Hf at 3.21 Å", "Ta": "4 C (2 at 2.17 and 2 at 2.18 Å), 7 Ta (4 at 3.00, 2 at 3.21 and 1 at 3.60 Å) and 5 Hf (1 at 3.11 and 4 at 3.24 Å)", "C": "4 Ta (2 at 2.17 and 2 at 2.18 Å) and 2 Hf at 2.30 Å"}, "lowest_mixture_of_other_formulas": [{"formula": "Ta2C", "space_group": "P-3m1", "share_of_atoms": 0.6, "formation_energy_eV_per_atom": -0.698, "structure_is_from": "the Materials Project"}, {"formula": "HfC", "space_group": "Fm-3m", "share_of_atoms": 0.4, "formation_energy_eV_per_atom": -1.086, "structure_is_from": "the Materials Project"}], "energy_above_that_mixture_meV_per_atom": 86}, "notes_on_the_results": {"notes": ["Through its 4 C, Hf shares edges with 2 Hf and 2 Ta, and corners with 12 Ta. Through its 4 C, Ta shares edges with 1 Hf and 4 Ta, and corners with 6 Hf and 4 Ta (Ta–C–Ta 95 to 172°).", "No lower state came from starting with parallel spins."]}, "run_times": {"relaxation_and_ground_state": ["The learned potential PET-MAD, first guess at the structure, which DFT may not use (5 atoms): 13 s on 4 vCPUs (Intel Xeon).", "r²SCAN single point, 5 runs (5 atoms): from 4 s (480 k-points, light settings) to 18 s (1,296 k-points) on 4 vCPUs, summing to 45 s.", "r²SCAN relaxation, 2 runs (5 atoms): 13 s (540 k-points, 6 steps) and 36 s (1,296 k-points, 5 steps) on 4 vCPUs.", "r²SCAN single point with band energies (5 atoms, 648 k-points, bands at 478 k-points): 10 s on 4 vCPUs (AMD EPYC 9R45).", "r²SCAN single point with density of states (5 atoms, 243 k-points, 1,944-point k-mesh for the density of states): 12 s on 4 vCPUs (AMD EPYC).", "r²SCAN+SOC single point with density of states (5 atoms, 243 k-points, 1,944-point k-mesh for the density of states): 36 s on 4 vCPUs (Intel Xeon Platinum 8375C).", "Together these used 11 vCPU-minutes."]}}